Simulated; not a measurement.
{"series": "Exchange of hydroxide, oxide or water for Cl⁻, and a proton, to give Hf(IV) with 1 × chloride, at a net charge of q", "what_changes": "the net charge q, by protons", "about": "These values are gathered from the members' own records, and the series may have further members that aren't given here. A pair of members is compared in the methods that have both. The methods disagree on it if two put it in opposite orders, each by more than any stated margin, and it's otherwise too close to tell if one is within that margin. Signs are counted likewise. A percentage is null where the mean size is within the margin. Agreement between methods doesn't show that they're right.", "quantities": [{"quantity": "log₁₀ K of exchange, with 12 outer waters", "methods_and_checks": ["Single points in def2-TZVPD and SMD water, with any CCSD(T) in a local approximation (DLPNO) and near its basis limit, on B3LYP-D4's structures and vibrations of the lowest forms that a learned potential proposed, at 25 °C. Any CCSD(T) has ωB97M-V's outer waters. All methods share their arrangements, which scatter by about 6 kJ/mol a solute, so small differences between members may be chance. We found too few measured constants of this sort to check it. As a rough guide, this is the check of our binding constants. Against 553 binding constants that were measured, or follow from measured constants, ωB97M-V's values with 12 outer waters were 2.5 powers of ten off on average (50% of their mean size), with a mean error of +1.8."], "members": [{"member": "q = +2", "note": "[Hf(OH)₂(H₂O)₆]²⁺ + Cl⁻ + H⁺ ⇌ [HfCl(OH)(H₂O)₆]²⁺ + H₂O.", "ωB97M-V": -0.8, "PBE0-D3(BJ)": -2.2, "r²SCAN-D4": -3.1, "CCSD(T)": 0.4}, {"member": "q = 0", "note": "[Hf(OH)₄(H₂O)₂] + Cl⁻ + H⁺ ⇌ [HfCl(OH)₃(H₂O)₂] + H₂O.", "ωB97M-V": 3.2, "PBE0-D3(BJ)": 2.8, "r²SCAN-D4": 1.6, "CCSD(T)": 4.5}, {"member": "q = −2", "note": "[Hf(OH)₆]²⁻ + Cl⁻ + H⁺ ⇌ [HfCl(OH)₅]²⁻ + H₂O. Its record lists a doubt.", "ωB97M-V": 5.5, "PBE0-D3(BJ)": 5.0, "r²SCAN-D4": 3.9, "CCSD(T)": 6.7}], "agreement": {"margin": 0.5, "all methods": {"on_each_member's_sign": {"agree": 2, "disagree": 0, "too_close_to_tell": 1}, "on_each_pair's_order": {"agree": 3, "disagree": 0}}, "PBE0-D3(BJ) against ωB97M-V": {"on_each_member's_sign": {"agree": 3, "disagree": 0}, "on_each_pair's_order": {"agree": 3, "disagree": 0}, "mean_difference": -0.767, "mean_absolute_difference_as_percent_of_the_mean_size": 24.2, "mean_absolute_difference_in_changes_between_members_as_percent_of_their_mean_size": 15.9}, "r²SCAN-D4 against ωB97M-V": {"on_each_member's_sign": {"agree": 3, "disagree": 0}, "on_each_pair's_order": {"agree": 3, "disagree": 0}, "mean_difference": -1.83, "mean_absolute_difference_as_percent_of_the_mean_size": 57.9, "mean_absolute_difference_in_changes_between_members_as_percent_of_their_mean_size": 11.1}, "CCSD(T) against ωB97M-V": {"on_each_member's_sign": {"agree": 2, "disagree": 0, "too_close_to_tell": 1}, "on_each_pair's_order": {"agree": 3, "disagree": 0}, "mean_difference": 1.23, "mean_absolute_difference_as_percent_of_the_mean_size": 38.9, "mean_absolute_difference_in_changes_between_members_as_percent_of_their_mean_size": 1.6}}}, {"quantity": "log₁₀ K of exchange, with no outer waters", "methods_and_checks": ["Single points in def2-TZVPD and SMD water, with any CCSD(T) in a local approximation (DLPNO) and near its basis limit, on B3LYP-D4's structures and vibrations of the lowest forms that a learned potential proposed, at 25 °C. Each species' form was chosen by ωB97M-V, allowing for outer waters, and so needn't be its lowest without them, or in another method. We found too few measured constants of this sort to check it. As a rough guide, this is the check of our binding constants. Against 553 binding constants that were measured, or follow from measured constants, ωB97M-V's values with no outer waters were 9.3 powers of ten off on average (185% of their mean size), with a mean error of +9.3."], "members": [{"member": "q = +2", "note": "[Hf(OH)₂(H₂O)₆]²⁺ + Cl⁻ + H⁺ ⇌ [HfCl(OH)(H₂O)₆]²⁺ + H₂O.", "ωB97M-V": 5.0, "PBE0-D3(BJ)": 8.2, "r²SCAN-D4": 6.6, "LC-ωPBE-D3(BJ)": 8.6, "CCSD(T)": 7.9}, {"member": "q = 0", "note": "[Hf(OH)₄(H₂O)₂] + Cl⁻ + H⁺ ⇌ [HfCl(OH)₃(H₂O)₂] + H₂O.", "ωB97M-V": 9.2, "PBE0-D3(BJ)": 12.5, "r²SCAN-D4": 11.1, "LC-ωPBE-D3(BJ)": 12.7, "CCSD(T)": 12.2}, {"member": "q = −2", "note": "[Hf(OH)₆]²⁻ + Cl⁻ + H⁺ ⇌ [HfCl(OH)₅]²⁻ + H₂O. Its record lists a doubt.", "ωB97M-V": 13.4, "PBE0-D3(BJ)": 16.9, "r²SCAN-D4": 15.5, "LC-ωPBE-D3(BJ)": 16.7, "CCSD(T)": 16.2}], "agreement": {"margin": 0.5, "all methods": {"on_each_member's_sign": {"agree": 3, "disagree": 0}, "on_each_pair's_order": {"agree": 3, "disagree": 0}}, "PBE0-D3(BJ) against ωB97M-V": {"on_each_member's_sign": {"agree": 3, "disagree": 0}, "on_each_pair's_order": {"agree": 3, "disagree": 0}, "mean_difference": 3.33, "mean_absolute_difference_as_percent_of_the_mean_size": 36.2, "mean_absolute_difference_in_changes_between_members_as_percent_of_their_mean_size": 3.6}, "r²SCAN-D4 against ωB97M-V": {"on_each_member's_sign": {"agree": 3, "disagree": 0}, "on_each_pair's_order": {"agree": 3, "disagree": 0}, "mean_difference": 1.87, "mean_absolute_difference_as_percent_of_the_mean_size": 20.3, "mean_absolute_difference_in_changes_between_members_as_percent_of_their_mean_size": 6.0}, "LC-ωPBE-D3(BJ) against ωB97M-V": {"on_each_member's_sign": {"agree": 3, "disagree": 0}, "on_each_pair's_order": {"agree": 3, "disagree": 0}, "mean_difference": 3.47, "mean_absolute_difference_as_percent_of_the_mean_size": 37.7, "mean_absolute_difference_in_changes_between_members_as_percent_of_their_mean_size": 3.6}, "CCSD(T) against ωB97M-V": {"on_each_member's_sign": {"agree": 3, "disagree": 0}, "on_each_pair's_order": {"agree": 3, "disagree": 0}, "mean_difference": 2.9, "mean_absolute_difference_as_percent_of_the_mean_size": 31.5, "mean_absolute_difference_in_changes_between_members_as_percent_of_their_mean_size": 2.4}}}, {"quantity": "the product's shortest bond from the centre to that ligand, in Å", "methods_and_checks": ["B3LYP-D4 in C-PCM water, with no outer waters. Each species' form was chosen by ωB97M-V, allowing for outer waters, and so needn't be its lowest without them, or in another method."], "members": [{"member": "q = +2", "note": "In [HfCl(OH)(H₂O)₆]²⁺.", "B3LYP-D4": 2.512}, {"member": "q = 0", "note": "In [HfCl(OH)₃(H₂O)₂].", "B3LYP-D4": 2.552}, {"member": "q = −2", "note": "In [HfCl(OH)₅]²⁻.", "B3LYP-D4": 2.704}]}]}